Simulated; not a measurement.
{"formula": "ZrPS", "space_group": "Immm", "property": "electric field gradients and quadrupole couplings", "method": {"name": "r²SCAN", "program": "dft", "known_error": "In our tests on 74 crystals, 83 quadrupole couplings of various elements lay typically 10% from the measured ones, and within 25% four times in five, though small ones can be far off."}, "notes": ["The gradients are for atoms at rest. Vzz is the tensor's principal value of largest size. A coupling is the size of eQVzz/h, for the isotope's tabulated quadrupole moment Q (Stone, IAEA, INDC(NDS)-0833, 2021)."], "caution": "Some of these results are doubtful; see the notes after them.", "values": {"sites": {"Zr": {"Vzz_1e21_V_per_m2": -1.9, "asymmetry": 0.32, "isotope": "91Zr", "quadrupole_coupling_size_MHz": 8.07, "highest_NQR_line_MHz": 2.38}, "P": {"Vzz_1e21_V_per_m2": 7.88, "asymmetry": 0.44}, "S": {"Vzz_1e21_V_per_m2": 1.12, "asymmetry": 0.9, "Vzz_axis": "along c", "isotope": "33S", "quadrupole_coupling_size_MHz": 1.89, "highest_NQR_line_MHz": 1.06}}}, "structure": {"cell": {"a": 3.578, "b": 4.912, "c": 12.394}, "sites": [["Zr", "4i", 0, 0, 0.3661], ["P", "4g", 0, 0.2273, 0], ["S", "4j", 0.5, 0, 0.2131]], "relaxed_in": "r²SCAN", "starting_structure": "a calculated one from the Alexandria database"}, "ground_state": {"method": "r²SCAN", "program": "dft", "energy_above_hull_meV_per_atom": 0, "magnetic_order": "none"}, "notes_on_the_results": {"notes": ["By Löwdin's projections, S's p orbital along the axis of Vzz holds 1.54 electrons, and the two across it 1.55 each on average. These counts move charge from anions to cations, so they compare only between sites with like neighbours, and to about 0.03 electron. In our tests an imbalance of under 0.2 electron followed the gradient poorly.", "At Zr and P, a coarser mesh of k-points may change the gradient by up to a quarter, or by 0.04 × 10²¹ V/m² where it is small.", "Where the asymmetry is near 1, Vzz's sign and axis say little."]}, "run_times": {"this_property": ["r²SCAN single point with electric field gradients, 2 runs (6 atoms): 8 s (1,920 k-points) and 10 s (3,840 k-points) on 16 vCPUs (AMD EPYC).", "r²SCAN single point (6 atoms, 800 k-points): 18 s on 4 vCPUs (AMD EPYC).", "Together these used 6.0 vCPU-minutes."]}}